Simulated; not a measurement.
{"formula": "TlNi2S2", "space_group": "I4/mmm", "property": "shifts of the vibrations at Γ with pressure", "method": {"name": "harmonic modes at Γ, from force constants by displacements in r²SCAN, in cells with 2% less and more volume, with the shape and atoms relaxed, in the same magnetic order", "program": "The DFT code, with our own scripts for the modes and their slopes", "known_error": "In our only test on a metal, Sb, the slope was nearly twice the measured one, while in 14 insulators without moments, half of 62 measured slopes, all under 10 cm⁻¹ per GPa, were met within 0.4."}, "notes": ["A Grüneisen parameter is −d ln ν/d ln V, and a slope is that times the frequency over the bulk modulus, both at zero pressure and 0 K.", "Under 50 cm⁻¹ neither a Grüneisen parameter nor a slope counts as a value, since a small error in the forces can change them much.", "In our tests, two codes' Grüneisen parameters differed by up to 0.15 for lines above 170 cm⁻¹, and mostly by up to 0.4 for those from 90 to 150, and none under 90 was compared. For a line near 90 cm⁻¹ that pressure softens fast, they were −5.9 and −4.4.", "In our tests on 20 non-magnetic metals in r²SCAN, 1.5 times the k-points along each axis changed the highest line's Grüneisen parameter by 3% or less in 18, and by 10 and 14% in the other two.", "The k-points can move a metal's low modes far: in our tests a denser mesh raised one by half in one metal, and made a large imaginary one real in another.", "The vibrations are calculated without spin–orbit coupling, which can shift them with such heavy atoms.", "The remaining notes are on the crystal's structure and ground state.", "r²SCAN can give a metal moments that are too large, or that the real one lacks, and can choose the wrong order."], "caution": "Some of these results are doubtful; see the notes after them.", "values": {"highest_mode_slope_cm-1_per_GPa": 6.5, "highest_mode_gruneisen_parameter": 1.03, "least_gruneisen_parameter_of_modes_from_50_cm-1": 1.03, "modes": [{"frequency_cm-1": 33, "symmetry": "Eu", "allowed_in": "infrared", "gruneisen_parameter": null, "slope_cm-1_per_GPa": null, "kinetic_energy_and_motion": "Tl 47%, Ni 35%, S 17%"}, {"frequency_cm-1": 63, "symmetry": "A2u", "allowed_in": "infrared", "gruneisen_parameter": 4.3, "slope_cm-1_per_GPa": 5.4, "kinetic_energy_and_motion": "Tl 47%, Ni 34%, S 19%"}, {"frequency_cm-1": 122, "symmetry": "B1g", "allowed_in": "Raman", "gruneisen_parameter": 1.6, "slope_cm-1_per_GPa": 3.9, "kinetic_energy_and_motion": "Ni 100%"}, {"frequency_cm-1": 151, "symmetry": "Eg", "allowed_in": "Raman", "gruneisen_parameter": 2.0, "slope_cm-1_per_GPa": 6.1, "kinetic_energy_and_motion": "Ni 50%, S 50%"}, {"frequency_cm-1": 241, "symmetry": "Eu", "allowed_in": "infrared", "gruneisen_parameter": 1.26, "slope_cm-1_per_GPa": 6.0, "kinetic_energy_and_motion": "S 66%, Ni 34%; stretches Ni–S"}, {"frequency_cm-1": 274, "symmetry": "Eg", "allowed_in": "Raman", "gruneisen_parameter": 1.17, "slope_cm-1_per_GPa": 6.3, "kinetic_energy_and_motion": "S 50%, Ni 50%; stretches Ni–S"}, {"frequency_cm-1": 288, "symmetry": "A2u", "allowed_in": "infrared", "gruneisen_parameter": 1.15, "slope_cm-1_per_GPa": 6.5, "kinetic_energy_and_motion": "S 64%, Ni 36%; stretches Ni–S"}, {"frequency_cm-1": 318, "symmetry": "A1g", "allowed_in": "Raman", "gruneisen_parameter": 1.03, "slope_cm-1_per_GPa": 6.5, "kinetic_energy_and_motion": "S 100%; stretches Ni–S"}], "bulk_modulus_GPa": 51, "percent_change_of_axes_for_1_percent_of_volume": {"a": 0.3, "c": 0.4}}, "structure": {"cell": {"a": 3.671, "c": 13.64}, "sites": [["Tl", "2a", 0, 0, 0], ["Ni", "4d", 0, 0.5, 0.25], ["S", "4e", 0, 0, 0.3484]], "relaxed_in": "r²SCAN", "starting_structure": "a measured one from the Crystallography Open Database"}, "ground_state": {"method": "r²SCAN", "program": "dft", "energy_above_hull_meV_per_atom": 55, "magnetic_order": "antiferromagnetic", "kind_of_order_is_decided_in_this_method": false}, "notes_on_the_results": {"notes": ["If it's really a metal, free electrons largely hide the infrared lines.", "A separate calculation of its harmonic spectrum, by frozen waves, found no imaginary mode at its own wavevectors.", "The remaining notes are on the crystal's structure and ground state.", "Its cell's c ends 7% longer than in the measured structure from which it began, which is beyond the usual error.", "The magnetic order is undecided, since the lowest states are too close to rank with confidence."]}, "run_times": {"this_property": ["r²SCAN relaxation in a fixed cell, 7 runs (10 atoms, 484 k-points, spin-polarised): from 14 s (2 steps) to 23 s (3 steps) on 16 vCPUs (AMD EPYC), summing to 2.2 min.", "r²SCAN finite-difference Γ-point phonons with their ground state, 3 runs (10 atoms, 484 k-points, spin-polarised): 12 to 15 min each on 16 vCPUs (Intel Xeon), summing to 40 min.", "Together these used 11 vCPU-hours."]}}